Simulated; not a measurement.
{"formula": "Mg2HgZn2Se5", "space_group": "I-4m2", "property": "Bader charges", "method": {"name": "r²SCAN+rVV10, with Bader's analysis of the density", "program": "our DFT code", "known_error": "In our tests on over 100 crystals, our DFT code's and VASP's mean charges of an element differed by 0.01 e in the median, and by about 0.3 e at most, in perchlorates, where our DFT code's match a calculation with all the electrons."}, "notes": ["Sites are numbered by element in the order of the structure's list, and are given only where an element's atoms differ by 0.05 e or more.", "A Bader charge is not an oxidation state: in a salt it's usually smaller, and in an alloy it also counts how the atoms share the space.", "Our own script averages the atoms' charges, and gives any maximum of the density on a bond between two like atoms of a non-metal or metalloid to those atoms.", "The values leave out spin–orbit coupling.", "The remaining notes are on the crystal's structure and ground state.", "The gap in r²SCAN+rVV10 is typically 20 to 30% too narrow, by our tests."], "structure": {"cell": {"a": 4.123, "c": 29.506}, "sites": [["Mg", "4e", 0, 0, 0.1987], ["Hg", "2a", 0, 0, 0], ["Zn", "4e", 0, 0, 0.3985], ["Se", "2c", 0, 0.5, 0.25], ["Se", "4f", 0, 0.5, 0.0562], ["Se", "4f", 0, 0.5, 0.6475]], "relaxed_in": "r²SCAN+rVV10", "starting_structure": "a calculated one, made by putting other elements into a structure from the Materials Project or the Crystallography Open Database and relaxing it with the learned potential PET-OMat"}, "values": {"mean_charges_e": {"Mg": 1.65, "Hg": 0.43, "Zn": 0.84, "Se": -1.08}, "charges_of_unlike_sites_e": {"Se1": -1.65, "Se2": -0.64, "Se3": -1.24}, "mean_basin_volumes_Å3": {"Mg": 6.7, "Hg": 26.3, "Zn": 14.9, "Se": 36.2}}, "ground_state": {"method": "r²SCAN+rVV10", "program": "our DFT code", "energy_above_hull_meV_per_atom": 29, "magnetic_order": "none"}, "run_times": {"this_property": ["Our DFT code, r²SCAN+rVV10 single point with Bader charges (10 atoms, 243 k-points): 35 s on 4 vCPUs (AMD EPYC)."]}}